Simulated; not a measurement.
{"film": "amorphous In–Ga–Zn oxide (In:Ga:Zn = 2:1:2)", "defect": "an oxygen vacancy", "series": "Oxygen vacancies in amorphous In–Ga–Zn oxide (In:Ga:Zn = 2:1:2), from site to site", "method": "Plane-wave PAW DFT in our DFT code, at the one k-point (¼, ¼, ¼) and at the film's own fixed lattice. r²SCAN found the structures, with the middle of a smooth cutoff at 330 eV in the searches and then at 540 eV. HSE06, DD-PBE0 and HISS are single points at those structures, at 510 eV. DD-PBE0 has 1/ε∞ = 0.265 of exact exchange, by the film's calculated ε∞, and HISS is a double range-separated hybrid. An even number of electrons was relaxed without spin, and then tested for a lower magnetic state in r²SCAN, but in the hybrids only at saddles with a narrow gap. \"HSE06, relaxed\" is no single point, but has each structure converged again in HSE06. At each charge DFT relaxed starting structures about the site, and for a full shell that stayed there a learned potential proposed more. The lowest form at the site was taken, which needn't be the lowest in the cell. Where hops were searched, it then settled, step by step, into any lower minimum that it reaches with its electrons kept, either over less than 0.2 eV or, if that minimum is no hop away, by a way no higher than its lowest hop. Values are for the settled form unless they say otherwise. A vacancy lies at that O site of the perfect film which is left over when all O are matched to those by the least movement, so it can move while trapped electrons stay on some of the same metals. An ionised one often settles at another site, and its main level then includes that move. Annealing, which wasn't done, would let an ionised one find lower sites and the glass close up further about it, and so raise its levels. A formation energy has the Fermi level at the conduction edge, counts O from ½O₂ and H from ½H₂ at rest, and has Kumagai and Oba's correction for a charge's images. A level (q/q′) is the Fermi level at which those charges tie. Levels are counted from the same method's conduction edge in the perfect cell, with its atoms at rest, so a negative one is in the gap and a positive one in the band. That edge is at Γ, from a 2×2×2 mesh. Electrons that spread over more than a quarter of the atoms are the band's, and give no value. Atoms' shares and charges, lengths and harmonic wavenumbers are r²SCAN's. A free energy adds the ideal gas and three modes for each atom that comes or goes, and no other change in the film's vibrations or edges. To see whether the glass itself had relaxed, each full shell's form was undone, with any missing O put back in the best of up to 25 holes. A form one hop away wasn't, and may include such a gain. It's the end of one of the lowest few hops, and others may end lower. In, Ga and Zn count as bonded to O within 2.65, 2.35 and 2.5 Å, and to H within 2.45, 2.2 and 2.25. A bond to O is broken or made if it passes that by 0.15 Å on both sides. Coordinates are in Å from the O, the vacant site, the H or the middle of two H.", "film's_making": "The film is modelled by 7 cubic, periodic and stoichiometric cells of 161 atoms, with no surface and no hydrogen of their own. A learned potential cooled each from a melt, at 10 K/ps from 1,900 to 700 K, at no pressure. 1 more of this film's cells was dropped for beginning to crystallise. r²SCAN relaxed the cells to zero pressure, though a cube keeps a shear stress of about 1 GPa, and aged them: it put a vacancy (neutral, and +2) or a proton at each O, or a hydride beside each metal atom, relaxed, undid that and relaxed again, and kept any form that was over 0.04 eV lower with no O–O or metal–metal bond. A wider search can still find lower ones. A sputtered or ALD film isn't made so, and its structure may differ.", "known_errors": "At 34 sites r²SCAN's search was repeated with twice the effort and another seed. Of their 60 forms, 49 kept their energy within 0.05 eV. Seven came out lower, by up to 0.4 eV (about 30% of r²SCAN's gap), and four higher, by up to 0.75. Forms in five compositions were relaxed again in cells eight times as large, in r²SCAN at the lower cutoff and with no new search. Some bare vacancies then gave their electrons to the band, and fell by 0.4 to 1.5 eV (30% of r²SCAN's gap or more), so the small cell can hold forms that a film wouldn't. They were all three neutral ones whose filled level lay within 0.3 eV of the conduction edge, three of 13 from there to 0.7, and seven of nine at +1 within 0.6, but none of 13 deeper forms. With electrons kept at the defect, 39 levels moved by 0.05 eV (root mean square; 4% of that gap), and 81 formation energies by 0.06, but 20 others, in which more than five atoms move over 0.5 Å, by 0.18 (15%). At the same structures, 16 r²SCAN levels differed in VASP by 0.04 eV, and 40 formation energies by 0.07 (root mean squares; 3 and 5% of the gap). From each method's conduction edge, 29 levels lay on average 0.57 eV higher in r²SCAN than in the RPA with G₀W₀'s edge, and 0.40 higher in HSE06 (19 and 14% of G₀W₀'s gap). DD-PBE0's and HISS's differed from the RPA's by 2 and 5% of it (root mean squares), though their gaps are 17% wider. Where the ionised vacancy barely stays at its site, how far it settles depends on the search. ", "lab_check": "We found no measured thermodynamic level or formation energy of this defect in an amorphous film, so those and their trends with composition are unchecked. In crystalline ZnO, each method makes the vacancy deep, with no stable +1 charge, as is observed. Its filled level's depth there was 32% (1.0 eV) less than its absorption peak's energy in HSE06, which misses our bar of 0.8 eV, and 9 to 11% less in DD-PBE0 and HISS. With no bar set, 53 neutral vacancies' filled levels in amorphous InGaZnO₄ were compared with the mean optical depths of states in two sorts of transistor, which were put down to vacancies only by comparison with DFT. On average HSE06's were 17 and 31% too shallow, DD-PBE0's 36 and 13% too deep, and HISS's within 15%. HSE06's gap of amorphous InGaZnO₄ is 21% under measured ones, and DD-PBE0's and HISS's are 8 to 9% over.", "cell": {"atoms": "In28 Ga14 Zn28 O91", "side_Å": 12.82, "film's_density_g/cm³": 6.03}, "site": "cell 6, site 117 (In2Zn), an O that was chosen at random, apart from its cell's others", "that_O_in_the_perfect_film": {"its_metals_(and_how_many_O_each_has)": "Zn at 1.97 Å (4 O), In at 2.04 Å (6 O), In at 2.09 Å (5 O)", "Bader_charge_e": -1.29, "electron's_potential_energy_over_the_mean_at_O_eV": 0.73, "atoms_within_3.5_Å_xyz": "O 0.00 0.00 0.00; Zn 1.71 0.54 0.82; In 0.43 -0.89 -1.78; In -0.99 1.57 0.95; Zn -1.34 -2.35 0.42; O 0.71 1.57 2.21; O -0.38 -1.86 2.10; O 1.33 1.04 -2.42; O -2.37 0.31 1.94; O 2.51 -1.20 1.41; O -0.43 -2.83 -1.25; O -0.71 3.03 -0.45; O 2.29 -1.92 -1.24; O -1.61 -0.93 -2.71; O 2.94 1.71 -0.17"}, "cell's_gap_eV": {"r²SCAN": 1.3, "HSE06": 2.38, "DD-PBE0": 3.22, "HISS": 3.32, "HSE06, relaxed": 2.44}, "calculated_static_permittivity_in_the_correction": 13.2, "charges": [{"charge": "+2", "starting_structures": "26, of which 3 went to another place or bonding", "film's_change": {"furthest_move": "Zn by 0.54 Å", "move_over_0.5_Å": "1 Zn"}, "atoms_within_3.5_Å_xyz": "In 0.49 -0.98 -1.87; In -0.99 1.72 1.16; O -0.30 -1.66 1.87; Zn 2.12 0.76 1.12; O 1.23 0.98 -2.27; O 0.78 1.59 2.21; Zn -1.41 -2.48 0.43; O -2.26 0.27 1.84; O -0.85 2.76 -0.53; O -0.39 -2.80 -1.21; O 2.50 -1.12 1.40; O -1.53 -0.88 -2.64; O 2.33 -1.79 -1.24", "formation_energy_eV": {"r²SCAN": 3.41, "HSE06": 3.64, "DD-PBE0": 4.4, "HISS": 4.73, "HSE06, relaxed": 3.68}, "of_which_the_images'_correction_in_r²SCAN_eV": 0.48, "a_lower_form_one_hop_away": {"hop": "the vacancy moves", "barrier_in_r²SCAN_eV": 0.95, "formation_energy_eV": {"r²SCAN": 2.53, "HSE06": 2.65, "DD-PBE0": 3.39, "HISS": 3.6, "HSE06, relaxed": 2.72}}}, {"charge": "+1", "starting_structures": "3", "trapped_electrons": {"of_the_highest_filled_level": "In with 5 O has 18% (and gains 0.33 e), In with 4 O has 11% (and gains 0.21 e), Zn with 3 O has 8% (and gains 0.10 e)", "closest_of_those_metals": "In–Zn at 3.07 Å, against 2.90 in the perfect film"}, "film's_change": {"furthest_move": "Zn by 0.32 Å"}, "trapped_electrons'_Kohn–Sham_level_eV": {"r²SCAN": -0.28, "HSE06": -0.7, "DD-PBE0": -1.44, "HISS": -1.13, "HSE06, relaxed": -0.75}, "formation_energy_eV": {"r²SCAN": 3.46, "HSE06": 3.54, "DD-PBE0": 3.95, "HISS": 4.36, "HSE06, relaxed": 3.57}, "of_which_the_images'_correction_in_r²SCAN_eV": 0.13}, {"charge": "0", "starting_structures": "32", "trapped_electrons": {"of_the_highest_filled_level": "In with 5 O has 18% (and gains 0.60 e), In with 4 O has 12% (and gains 0.36 e), Zn with 3 O has 10% (and gains 0.21 e)", "closest_of_those_metals": "In–Zn at 2.81 Å, against 2.90 in the perfect film"}, "film's_change": {"furthest_move": "In by 0.36 Å"}, "atoms_within_3.5_Å_xyz": "In 0.36 -0.74 -1.47; In -0.91 1.45 0.81; Zn 1.75 0.56 0.80; O -0.35 -1.77 1.98; O 0.71 1.51 2.19; Zn -1.43 -2.50 0.46; O 1.33 1.07 -2.37; O -2.33 0.27 1.86; O -0.45 -2.80 -1.18; O 2.49 -1.17 1.43; O -0.66 2.99 -0.51; O 2.23 -1.94 -1.16; O -1.59 -0.88 -2.62; O 2.96 1.74 -0.17", "trapped_electrons'_Kohn–Sham_level_eV": {"r²SCAN": -0.35, "HSE06": -0.87, "DD-PBE0": -1.62, "HISS": -1.3, "HSE06, relaxed": -0.94}, "formation_energy_eV": {"r²SCAN": 3.47, "HSE06": 3.32, "DD-PBE0": 3.38, "HISS": 3.86, "HSE06, relaxed": 3.32}}], "level_(+2/0)_from_the_conduction_edge_eV": {"r²SCAN": 0.03, "HSE06": -0.16, "DD-PBE0": -0.51, "HISS": -0.44, "HSE06, relaxed": -0.18}, "that_level_with_the_lower_forms_one_hop_away_eV": {"r²SCAN": 0.47, "HSE06": 0.34, "DD-PBE0": -0.01, "HISS": 0.13, "HSE06, relaxed": 0.3}, "stable_charge_at_the_conduction_edge,_before_any_hop": {"r²SCAN": "+2", "HSE06": "0", "DD-PBE0": "0", "HISS": "0", "HSE06, relaxed": "0"}, "those_methods_agree_on_it": false, "levels_with_every_charge_at_the_chosen_site_eV": {"(+2/+1)": {"r²SCAN": 0.05, "HSE06": -0.1, "DD-PBE0": -0.45, "HISS": -0.37, "HSE06, relaxed": -0.11}, "(+1/0)": {"r²SCAN": 0.01, "HSE06": -0.21, "DD-PBE0": -0.57, "HISS": -0.5, "HSE06, relaxed": -0.25}}, "correlation_energy_U_there,_the_second_electron's_level_less_the_first's_eV": {"r²SCAN": -0.04, "HSE06": -0.12, "DD-PBE0": -0.12, "HISS": -0.12, "HSE06, relaxed": -0.13}, "notes": ["At charge +1, in r²SCAN, the highest filled level lies over the conduction edge or within 0.6 eV of it, so in a larger cell the band may take its electrons.", "In HSE06, HISS and relaxed HSE06, the other charge is the stable one after that hop."], "note_on_the_runs": "A run of rough relaxations has up to four, with the time of all and the steps of the longest.", "run_times": ["rough r²SCAN relaxations of a search, in our DFT code, 22 runs (160 to 161 atoms): 39 to 343 s each on 8 vCPUs (AMD EPYC, Intel Xeon).", "relaxations with a learned potential, and not DFT, 2 runs (160 atoms): 6 to 8 s each on one shared H100.", "r²SCAN relaxation and single point, in our DFT code, 3 runs (160 atoms): 209 to 316 s each on 8 vCPUs (AMD EPYC).", "single points in HSE06, DD-PBE0, HISS, with the search for lower states, in our DFT code, 4 runs (160 to 161 atoms): 39 to 96 s each on one H200.", "HSE06 relaxation and single point, in our DFT code, 4 runs (160 to 161 atoms): 20 to 39 s each on one H200.", "the molecule O₂ in each method, in our DFT code (2 atoms): 48 s on one H200.", "r²SCAN force constants by finite differences, in our DFT code (161 atoms): 249 s on 8 vCPUs (AMD EPYC).", "r²SCAN relaxation and single point, in our DFT code (161 atoms): 12 s on one H200.", "single points in r²SCAN, HSE06, DD-PBE0, HISS, with the search for lower states, in our DFT code (161 atoms): 153 s on one H200.", "single points in HSE06, with the search for lower states, in our DFT code (161 atoms): 38 s on one H200."]}